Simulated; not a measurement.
{"material": "amorphous In₅₄Ga₃₇Hf₉ oxide", "nominal_atomic_percent": {"Ga": 14.54, "Hf": 3.54, "In": 21.22, "O": 60.71}, "how_its_cells_were_made": "The learned potential PET-MAD-S 1.6 cooled 6 melts of about 100 atoms (starting temperature 3100 to 4000 K) at 68 to 87 K/ps, with its pressure corrected to DFT's, to 45% of their starting temperature, and then to 300 K in a few ps. VASP, in r²SCAN+rVV10 without spin, then relaxed each glass's atoms and volume at 0 K. Springs kept the hot anions from pairing. So fast a quench leaves more disorder than a real glass has, and the composition may really crystallise or unmix.", "cell": "Number 2 of 6. One cell's values scatter about the glass's.", "atoms_in_the_cell": {"Ga": 14, "Hf": 4, "In": 22, "O": 62}, "structure": {"method": "A learned potential's quench, last relaxed in r²SCAN+rVV10 by our DFT code.", "cubic_cell_side_angstrom": 10.744, "positions_angstrom": {"Ga": [[2.54, 10.54, 3.97], [8.88, 6.11, 9.68], [2.62, 8.09, 2.07], [5.52, 7.98, 0.51], [10.66, 8.74, 3.88], [7.84, 0.76, 8.31], [8.68, 3.12, 6.0], [5.17, 0.21, 9.35], [6.59, 8.38, 8.33], [6.17, 1.91, 5.36], [3.44, 3.24, 10.32], [0.72, 3.27, 5.03], [4.78, 9.49, 6.36], [6.31, 4.75, 0.33]], "Hf": [[1.03, 2.39, 2.1], [0.1, 8.83, 0.8], [9.07, 3.25, 10.63], [9.91, 6.35, 6.56]], "In": [[4.05, 6.34, 8.33], [1.05, 5.33, 0.07], [9.12, 0.92, 2.98], [5.69, 10.53, 3.02], [1.97, 9.28, 8.6], [2.09, 7.51, 5.73], [7.68, 7.06, 2.53], [4.03, 4.15, 5.78], [3.18, 0.05, 0.69], [10.5, 5.86, 2.93], [4.06, 2.93, 2.53], [6.19, 3.46, 8.26], [6.78, 6.0, 5.72], [4.41, 6.09, 3.13], [1.31, 4.38, 7.9], [3.05, 1.37, 7.16], [0.52, 1.33, 9.38], [7.78, 9.24, 5.59], [7.14, 3.67, 3.08], [9.58, 8.84, 8.55], [7.64, 10.24, 0.59], [10.62, 0.35, 5.88]], "O": [[9.59, 10.29, 1.33], [0.41, 8.06, 7.3], [9.85, 2.37, 1.52], [7.71, 9.72, 9.35], [0.23, 9.89, 9.66], [3.39, 4.43, 3.84], [3.36, 8.39, 7.27], [0.64, 4.04, 3.32], [5.78, 10.14, 7.8], [10.3, 2.39, 6.34], [5.39, 4.54, 2.01], [6.06, 8.06, 6.49], [9.35, 10.02, 4.39], [9.65, 7.83, 2.49], [1.16, 6.84, 1.54], [6.12, 4.0, 4.95], [9.76, 5.14, 0.5], [7.24, 0.8, 2.09], [2.22, 8.94, 0.2], [5.47, 5.2, 7.25], [3.36, 0.18, 9.05], [0.26, 7.07, 4.71], [9.11, 1.53, 9.44], [6.12, 6.87, 3.94], [8.43, 4.86, 6.41], [6.25, 10.52, 5.1], [3.74, 9.89, 2.62], [9.65, 7.7, 10.39], [1.18, 0.41, 7.56], [7.42, 3.42, 1.04], [5.35, 1.8, 3.69], [4.22, 1.91, 0.63], [8.14, 7.27, 8.19], [7.73, 4.52, 9.49], [2.56, 1.45, 3.05], [0.37, 4.85, 6.05], [0.22, 3.42, 9.63], [4.1, 7.2, 1.36], [3.62, 10.69, 5.57], [5.27, 9.96, 0.16], [7.43, 2.12, 6.97], [1.25, 9.66, 5.05], [2.37, 5.63, 9.32], [6.67, 8.82, 1.9], [8.07, 2.26, 4.42], [4.88, 2.37, 6.74], [5.3, 7.63, 9.39], [2.25, 2.91, 5.98], [10.3, 5.74, 8.47], [4.94, 4.31, 9.86], [6.89, 6.53, 0.57], [6.4, 1.56, 9.31], [2.65, 2.84, 8.71], [2.28, 3.78, 1.01], [0.21, 1.52, 3.95], [1.39, 1.13, 0.52], [8.88, 10.35, 7.1], [8.5, 5.28, 3.27], [2.87, 5.73, 6.66], [8.49, 7.36, 5.43], [1.17, 9.32, 2.56], [3.04, 7.53, 3.87]]}}, "density": {"method": "The volume that VASP's r²SCAN+rVV10 gave after the learned potential's quench.", "known_error": "It was 4% from the measured density (root mean square) in 45 oxide glasses and dense films.", "g_per_cm3": 6.97}, "thermal_conductivity": {"method": "Calculated by the harmonic theory of Allen and Feldman, in r²SCAN+rVV10 without spin, by our plane-wave PAW DFT code. That relaxed the cell's atoms again at its volume, to 0.003 eV/Å, and found its force constants by perturbation theory, at 500 eV and Γ. They were interpolated to 4×4×4 wavevectors, with the long-ranged forces of the Born charges. A mode's diffusivity sums its couplings to the others by the heat flux, and we gave that sum's delta function a Gaussian's standard deviation of 1 meV, which is four spacings of the lower half of the modes. The modes have Bose–Einstein statistics, and the structure is frozen at every temperature. Anharmonicity, the long free paths of sound waves, any electrons' heat and a film's interfaces are left out.", "known_error": "It usually reads low, and it failed its check on films. For about 55 bulk oxide glasses at room temperature, it gave a median 0.8 of the measured value, and 0.65 to 1.1 for eight in ten. About a quarter of those were measured as diffusivities, which we multiplied by our own heat capacities. For 19 oxide and nitride films the median was 0.8 too, but that range was 0.5 to 1.6, and it predicted the changes between one laboratory's films no better than assuming none. In–Zn and In–Ga–Zn oxides read 0.45 to 0.75, and no oxide of Hf or Zr could be checked. Other temperatures are nearly unchecked, and the cold values can be much lower still, as Si₃N₄'s was at 100 K.", "at_300_k_w_per_m_k": 0.85, "along_x_y_and_z_at_300_k_w_per_m_k": [0.884, 0.842, 0.824], "by_temperature_w_per_m_k": {"100 K": 0.451, "150 K": 0.607, "200 K": 0.719, "250 K": 0.796, "300 K": 0.85, "400 K": 0.915, "500 K": 0.95, "600 K": 0.971}}, "dielectric_response": {"method": "Perturbation theory in r²SCAN+rVV10 by our DFT code, on a shifted 2×2×2 mesh, with the ions' part from the harmonic modes at Γ. One soft mode can dominate that part in a cell.", "known_error": "These weren't themselves checked against measurements. In 356 oxide cells both constants were a median 2% above those of a method in VASP, whose static constant erred by about 25% against measured oxides. That one was 1.6 to 1.8 times too high for five of nine films with much La or Zr, and only 0.4 to 0.6 of the four highest measured constants, those of Nb₂O₅, SrTa₂O₆, LaLuO₃ and a bismuth borate.", "electronic_dielectric_constant": 4.32, "static_dielectric_constant": 20.3, "mean_born_charges_e": {"Ga": 3.11, "Hf": 4.88, "In": 3.31, "O": -2.19}}, "run_times": ["r²SCAN+rVV10 relaxation, perturbation theory with a field and Allen–Feldman sums in our DFT code (102 atoms): 680 s on 16 vCPUs (AMD EPYC)."]}